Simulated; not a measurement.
{"formula": "NiGa2Se4", "space_group": "P-3m1", "property": "magnetic ground state among collinear orders", "method": {"name": "r²SCAN+rVV10", "program": "dft", "known_error": "On insulators without a U in our tests, it told rightly whether a magnet has a net moment or is an antiferromagnet in 124 of 135, missed measured ordered moments by 0.4 μB on average, and gave an order to 9 of 22 that really have none. Its competing phases and elements may have used one too. Put on one zero, their energies agreed within 0.13 meV per atom in nine of ten, but about one magnetic run in fifty ended in another state."}, "notes": ["The moments are spins alone, and a site's is that within a sphere whose radius is about 0.4 of its atom's shortest bond.", "A label such as Se1 counts that element's sites, in the structure's order.", "Without a U, the gap in r²SCAN+rVV10 of a compound with moments on an open d shell can be several times too narrow."], "caution": "Some of these results are doubtful; see the notes after them.", "values": {"magnetic_order": "antiferromagnetic", "kind_of_order_is_decided_in_this_method": true, "net_moment_μB_per_formula_unit": 0.0, "site_moments_μB": {"Ni": [1.32, -1.32], "Se1": [0.04, -0.04]}, "list_of_orders": [{"order": "spins opposed in 2/3 of the Ni–Ni pairs at 3.80 Å, 1/3 at 6.57 Å and all at 12.67 Å", "energy_meV_per_magnetic_atom": -54}, {"order": "the ground state's order (spins opposed in 2/3 of the Ni–Ni pairs at 3.80 Å, 1/3 at 6.57 Å and half at 12.67 Å)", "energy_meV_per_magnetic_atom": -54}, {"order": "spins opposed in 2/3 of the Ni–Ni pairs at 3.80 Å, 1/3 at 6.57 Å and none at 12.67 Å", "energy_meV_per_magnetic_atom": -54}, {"order": "spins opposed in 2/3 of the Ni–Ni pairs at 3.80 Å, 2/3 at 6.57 Å and none at 12.67 Å", "energy_meV_per_magnetic_atom": -39}, {"order": "parallel spins", "energy_meV_per_magnetic_atom": 0}]}, "structure": {"cell": {"a": 3.787, "c": 12.687}, "sites": [["Ni", "1a", 0, 0, 0], ["Ga", "2d", "1/3", "2/3", 0.2818], ["Se", "2d", "1/3", "2/3", 0.0977], ["Se", "2d", "1/3", "2/3", 0.6296]], "relaxed_in": "r²SCAN+rVV10", "starting_structure": "a calculated one, made by putting other elements into a structure from the Materials Project or the Crystallography Open Database and relaxing it with the learned potential PET-OMat"}, "ground_state": {"method": "r²SCAN+rVV10", "program": "dft", "energy_above_hull_meV_per_atom": 0}, "notes_on_the_results": {"notes": ["By their coarse meshes of k-points, the list's energies can be several meV off.", "Spins are opposed in 2/3 of the Ni–Ni pairs at 3.79 Å.", "This is the lowest state found from eight collinear starts. The list's distances and energies, per Ni, are from rougher runs with fewer k-points, on the structure relaxed from parallel spins. With the two compared states relaxed and with the full k-points, this state lies 61 meV per Ni below parallel spins. The list leaves out further states, from −39 up.", "By our own fit to the orders' energies, the Ni–Ni pairs at 3.80 Å favour opposed spins, yet this order has 1/3 of them parallel. So a non-collinear order, which this search leaves out, is likely to be lower on the undistorted crystal, although this order's distortion can make up for that.", "In its magnetic order, a distortion shifts atoms by up to 0.05 Å, which is averaged out in the structure that is given."]}}